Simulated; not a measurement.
{"material": "TiNBr on Mo₀.₂₅W₀.₇₅Te₂", "family": "stacked monolayers of unlike semiconductors", "design": {"first": "Mo0.25W0.75Te2", "second": "TiNBr"}, "what": "The band offsets of one monolayer on another. The barrier for an electron is the second sheet's conduction edge less the first's, and for a hole the first's valence edge less the second's. Where a sheet's two faces are of different elements, the one named last faces the other sheet. A polar sheet's free structure may be given either way up. No sheet's stability was tested. Structures are Cartesian, in Å.", "method": "Each free sheet is relaxed in r²SCAN+rVV10 within its structure type, after a rough relaxation in PBEsol. Its band edges against the vacuum are HSE06's, with r²SCAN's shift by spin–orbit coupling. A slightly strained common cell, relaxed in r²SCAN+rVV10, adds the dipole that joining makes. It stands for a twisted or incommensurate stack, on which the spacing and binding depend. The sheets' mixing of states and screening of each other are left out, as are excitons, and an alloy is one ordered cell. All is in VASP, without spin polarisation.", "check_against_measurements": {"summary": "No barrier for electrons was scored against a measurement in this family. Five between dichalcogenides of Mo, W or Pt were missed by 0.07 eV on average (Baranowski 2017, Li 2021, Catanzaro 2023, Zhao 2024, Zhang 2025). The one that was found for another sheet, from MoS₂ into BN, is converted from two measurements for holes that disagree (Xing 2020, Huberich 2026), and the calculation is 1.3 eV under their mean. The barrier for holes failed its check, mostly through doubtful measurements that it missed by up to 2.8 eV, as from WSe₂ into SnS₂ (Zribi 2019). It was 0.4 to 0.5 eV too small into BN from three dichalcogenides (Ulstrup 2019, Sushko 2020, Magorrian 2022), and 0.4 too large from MoSe₂ into PbI₂ (Xiao 2020). From WS₂ into GaS it is 0.97 eV, against 0.58 for stoichiometric GaS and 0.92 for a sulphur-poor film (Lu 2021). The least change below is a guess from those misses. No binding energy was checked.", "properties": {"barrier for electrons": {"bar": "unchecked", "least_change_taken_as_resolved": "0.6 eV"}}, "failed": {"barrier for holes": "an error in a change of 1.12 eV, against a bar of 0.35 and 1.07 for predicting no change, mostly through three doubtful measurements among nine"}}, "warnings": ["The telluride alloy is in its prismatic form. Grown crystals with over about 8% of W are distorted semimetals instead (Rhodes et al., arXiv:1610.02480)."], "caution": "Some of these results are doubtful; see the notes after them.", "first": {"name": "Mo0.25W0.75Te2", "formula": "MoW3Te8", "structure_type": "trigonal prisms, with the metals ordered in a 2×2 cell", "edges_against_the_facing_vacuum_eV": {"r2SCAN": {"valence": -4.885, "conduction": -3.723}, "HSE06": {"valence": -5.062, "conduction": -3.582}, "HSE06_with_spin_orbit_shift": {"valence": -4.825, "conduction": -3.601}}, "edges_in_this_cell's_zone": ["K", "K"], "gap_eV": 1.223, "least_direct_gap_eV": 1.223, "vacuum_rise_from_far_to_facing_side_eV": -0.0, "before_relaxing": {"symbols": ["Te", "Mo", "Te", "Te", "W", "Te", "Te", "W", "Te", "Te", "W", "Te"], "cell": [[7.1788, 0.0, 0.0], [-3.5894, 6.217023, 0.0], [0.0, 0.0, 17.58497]], "positions": [[0.0, 2.072341, 7.0], [0.0, 0.0, 8.792485], [0.0, 2.072341, 10.58497], [-1.7947, 5.180853, 7.0], [-1.7947, 3.108512, 8.792485], [-1.7947, 5.180853, 10.58497], [3.5894, 2.072341, 7.0], [3.5894, 0.0, 8.792485], [3.5894, 2.072341, 10.58497], [1.7947, 5.180853, 7.0], [1.7947, 3.108512, 8.792485], [1.7947, 5.180853, 10.58497]]}, "relaxed": {"symbols": ["Te", "Mo", "Te", "Te", "W", "Te", "Te", "W", "Te", "Te", "W", "Te"], "cell": [[7.085691, 0.0, 0.0], [-3.542846, 6.136389, 0.0], [0.0, 0.0, 17.596653]], "positions": [[-0.0, 2.044153, 7.0], [-0.0, 0.0, 8.798326], [-0.0, 2.044153, 10.596653], [-1.772557, 5.114312, 7.0], [-1.767593, 3.070406, 8.798326], [-1.772557, 5.114312, 10.596653], [3.542846, 2.045463, 7.002985], [-0.0, 6.131966, 8.798326], [3.542846, 2.045463, 10.593668], [1.772557, 5.114312, 7.0], [1.767593, 3.070406, 8.798326], [1.772557, 5.114312, 10.596653]]}}, "second": {"name": "TiNBr", "formula": "TiNBr", "structure_type": "rectangular, like FeOCl", "edges_against_the_facing_vacuum_eV": {"r2SCAN": {"valence": -6.545, "conduction": -5.611}, "HSE06": {"valence": -6.939, "conduction": -5.342}, "HSE06_with_spin_orbit_shift": {"valence": -6.931, "conduction": -5.334}}, "edges_in_this_cell's_zone": ["Γ", "Γ"], "gap_eV": 1.597, "least_direct_gap_eV": 1.597, "vacuum_rise_from_far_to_facing_side_eV": -0.0, "before_relaxing": {"symbols": ["Ti", "Ti", "N", "Br", "N", "Br"], "cell": [[3.349, 0.0, 0.0], [0.0, 3.927, 0.0], [0.0, 0.0, 19.49912]], "positions": [[0.0, 0.0, 10.41612], [1.6745, 1.9635, 9.083], [0.0, 1.9635, 10.16616], [1.6745, 0.0, 12.49912], [1.6745, 0.0, 9.33296], [0.0, 1.9635, 7.0]]}, "relaxed": {"symbols": ["Ti", "Ti", "N", "Br", "N", "Br"], "cell": [[3.354744, 0.0, 0.0], [0.0, 3.920715, 0.0], [0.0, 0.0, 19.479949]], "positions": [[0.0, 0.0, 10.496397], [1.677372, 1.960358, 8.983553], [0.0, 1.960358, 10.085304], [1.677372, 0.0, 12.479949], [1.677372, 0.0, 9.394645], [0.0, 1.960358, 7.0]]}}, "alignment": "type III by the free sheets, with the conduction edge of TiNBr 0.51 eV below the valence edge of Mo₀.₂₅W₀.₇₅Te₂. The dipole would part those edges by 0.28 eV, but it includes electrons that cross between the sheets, which can't open a gap", "barriers_from_first_into_second_eV": {"electron": -0.94, "hole": 1.315}, "stack": {"principal_strains": [[-0.0012, -0.0072], [0.0073, 0.0012]], "spacing_A": 3.638, "rigid_binding_meV_per_A2": 14.48, "rise_of_second_sheet_by_the_dipole_eV": 0.792, "before_relaxing": {"symbols": ["Te", "Mo", "Te", "Te", "W", "Te", "Te", "W", "Te", "Te", "W", "Te", "Te", "Mo", "Te", "Te", "W", "Te", "Te", "W", "Te", "Te", "W", "Te", "Te", "Mo", "Te", "Te", "W", "Te", "Te", "W", "Te", "Te", "W", "Te", "Te", "Mo", "Te", "Te", "W", "Te", "Te", "W", "Te", "Te", "W", "Te", "Ti", "Ti", "N", "Br", "N", "Br", "Ti", "Ti", "N", "Br", "N", "Br", "Ti", "Ti", "N", "Br", "N", "Br", "Ti", "Ti", "N", "Br", "N", "Br", "Ti", "Ti", "N", "Br", "N", "Br", "Ti", "Ti", "N", "Br", "N", "Br", "Ti", "Ti", "N", "Br", "N", "Br", "Ti", "Ti", "N", "Br", "N", "Br", "Ti", "Ti", "N", "Br", "N", "Br", "Ti", "Ti", "N", "Br", "N", "Br", "Ti", "Ti", "N", "Br", "N", "Br", "Ti", "Ti", "N", "Br", "N", "Br", "Ti", "Ti", "N", "Br", "N", "Br"], "cell": [[12.252009, 0.0, 0.0], [-0.044842, 14.075954, 0.0], [0.0, 0.0, 26.541602]], "positions": [[7.118321, 8.798598, 7.0], [6.092373, 10.556966, 8.798326], [7.118321, 8.798598, 10.596653], [10.188893, 7.037977, 7.0], [9.158785, 8.793667, 8.798326], [10.188893, 7.037977, 10.596653], [4.061581, 7.037977, 7.002985], [9.16997, 5.282287, 8.798326], [4.061581, 7.037977, 10.593668], [7.129539, 5.277356, 7.0], [6.107998, 7.037977, 8.798326], [7.129539, 5.277356, 10.596653], [1.003527, 5.27961, 7.0], [-0.022421, 7.037977, 8.798326], [1.003527, 5.27961, 10.596653], [4.074099, 3.518989, 7.0], [3.043991, 5.274678, 8.798326], [4.074099, 3.518989, 10.596653], [10.198796, 3.518988, 7.002985], [3.055177, 1.763299, 8.798326], [10.198796, 3.518988, 10.593668], [1.014745, 1.758368, 7.0], [-0.006796, 3.518988, 8.798326], [1.014745, 1.758368, 10.596653], [7.140742, 1.760621, 7.0], [6.114794, 3.518989, 8.798326], [7.140742, 1.760621, 10.596653], [10.211314, 0.0, 7.0], [9.181206, 1.75569, 8.798326], [10.211314, 0.0, 10.596653], [4.084002, -0.0, 7.002985], [9.147549, 12.320264, 8.798326], [4.084002, -0.0, 10.593668], [7.107118, 12.315334, 7.0], [6.130419, -0.0, 8.798326], [7.107118, 12.315334, 10.596653], [0.981106, 12.317587, 7.0], [0.0, 0.0, 8.798326], [0.981106, 12.317587, 10.596653], [4.051678, 10.556966, 7.0], [3.02157, 12.312656, 8.798326], [4.051678, 10.556966, 10.596653], [10.176375, 10.556965, 7.002985], [3.032756, 8.801276, 8.798326], [10.176375, 10.556965, 10.593668], [0.992324, 8.796345, 7.0], [-0.029217, 10.556965, 8.798326], [0.992324, 8.796345, 10.596653], [4.038456, 13.163189, 16.045205], [5.459049, 10.997657, 17.558049], [5.925106, 12.621806, 16.456298], [3.572399, 11.53904, 14.061653], [3.572399, 11.53904, 17.146957], [5.925106, 12.621806, 19.541602], [7.811754, 12.080423, 16.045205], [9.232347, 9.914891, 17.558049], [9.698404, 11.53904, 16.456298], [7.345697, 10.456274, 14.061653], [7.345697, 10.456274, 17.146957], [9.698404, 11.53904, 19.541602], [11.585053, 10.997657, 16.045205], [0.753636, 8.832126, 17.558049], [1.219693, 10.456274, 16.456298], [11.118996, 9.373509, 14.061653], [11.118996, 9.373509, 17.146957], [1.219693, 10.456274, 19.541602], [3.106342, 9.914892, 16.045205], [4.526935, 7.74936, 17.558049], [4.992992, 9.373509, 16.456298], [2.640285, 8.290743, 14.061653], [2.640285, 8.290743, 17.146957], [4.992992, 9.373509, 19.541602], [6.87964, 8.832126, 16.045205], [8.300233, 6.666594, 17.558049], [8.76629, 8.290743, 16.456298], [6.413583, 7.207977, 14.061653], [6.413583, 7.207977, 17.146957], [8.76629, 8.290743, 19.541602], [10.652939, 7.74936, 16.045205], [12.073531, 5.583828, 17.558049], [0.287579, 7.207977, 16.456298], [10.186881, 6.125211, 14.061653], [10.186881, 6.125211, 17.146957], [0.287579, 7.207977, 19.541602], [2.174228, 6.666594, 16.045205], [3.594821, 4.501063, 17.558049], [4.060878, 6.125211, 16.456298], [1.708171, 5.042446, 14.061653], [1.708171, 5.042446, 17.146957], [4.060878, 6.125211, 19.541602], [5.947526, 5.583829, 16.045205], [7.368119, 3.418297, 17.558049], [7.834176, 5.042446, 16.456298], [5.481469, 3.95968, 14.061653], [5.481469, 3.95968, 17.146957], [7.834176, 5.042446, 19.541602], [9.720824, 4.501063, 16.045205], [11.141417, 2.335531, 17.558049], [11.607474, 3.95968, 16.456298], [9.254767, 2.876914, 14.061653], [9.254767, 2.876914, 17.146957], [11.607474, 3.95968, 19.541602], [1.242114, 3.418297, 16.045205], [2.662707, 1.252766, 17.558049], [3.128764, 2.876914, 16.456298], [0.776057, 1.794149, 14.061653], [0.776057, 1.794149, 17.146957], [3.128764, 2.876914, 19.541602], [5.015412, 2.335531, 16.045205], [6.436005, 0.17, 17.558049], [6.902062, 1.794148, 16.456298], [4.549355, 0.711383, 14.061653], [4.549355, 0.711383, 17.146957], [6.902062, 1.794148, 19.541602], [8.78871, 1.252766, 16.045205], [10.164461, 13.163189, 17.558049], [10.67536, 0.711383, 16.456298], [8.277811, 13.704572, 14.061653], [8.277811, 13.704572, 17.146957], [10.67536, 0.711383, 19.541602], [0.31, 0.17, 16.045205], [1.685751, 12.080423, 17.558049], [2.151808, 13.704571, 16.456298], [12.05111, 12.621806, 14.061653], [12.05111, 12.621806, 17.146957], [2.151808, 13.704571, 19.541602]]}, "relaxed": {"symbols": ["Te", "Mo", "Te", "Te", "W", "Te", "Te", "W", "Te", "Te", "W", "Te", "Te", "Mo", "Te", "Te", "W", "Te", "Te", "W", "Te", "Te", "W", "Te", "Te", "Mo", "Te", "Te", "W", "Te", "Te", "W", "Te", "Te", "W", "Te", "Te", "Mo", "Te", "Te", "W", "Te", "Te", "W", "Te", "Te", "W", "Te", "Ti", "Ti", "N", "Br", "N", "Br", "Ti", "Ti", "N", "Br", "N", "Br", "Ti", "Ti", "N", "Br", "N", "Br", "Ti", "Ti", "N", "Br", "N", "Br", "Ti", "Ti", "N", "Br", "N", "Br", "Ti", "Ti", "N", "Br", "N", "Br", "Ti", "Ti", "N", "Br", "N", "Br", "Ti", "Ti", "N", "Br", "N", "Br", "Ti", "Ti", "N", "Br", "N", "Br", "Ti", "Ti", "N", "Br", "N", "Br", "Ti", "Ti", "N", "Br", "N", "Br", "Ti", "Ti", "N", "Br", "N", "Br", "Ti", "Ti", "N", "Br", "N", "Br"], "cell": [[12.252009, 0.0, 0.0], [-0.044842, 14.075954, 0.0], [0.0, 0.0, 26.723243]], "positions": [[7.118603, 8.798829, 7.003275], [6.093103, 10.555272, 8.808246], [7.119398, 8.799046, 10.618825], [10.189808, 7.039021, 7.002759], [9.154551, 8.794314, 8.807456], [10.190454, 7.045263, 10.610335], [4.063511, 7.038058, 7.010332], [9.166076, 5.283629, 8.80968], [4.062075, 7.035521, 10.619685], [7.129522, 5.276481, 7.005279], [6.108952, 7.03512, 8.812584], [7.131842, 5.276703, 10.626288], [1.005271, 5.281581, 7.0008], [-0.023192, 7.039994, 8.804495], [0.997594, 5.282665, 10.60831], [4.07758, 3.520695, 7.004207], [3.040938, 5.271662, 8.809775], [4.069345, 3.51661, 10.620139], [10.198198, 3.518846, 7.008396], [3.053806, 1.763433, 8.803985], [10.205492, 3.523389, 10.610613], [1.015398, 1.756819, 7.0], [-0.006607, 3.518408, 8.802013], [1.017539, 1.757838, 10.60321], [7.142006, 1.762563, 7.006099], [6.113954, 3.517951, 8.814061], [7.138896, 1.76197, 10.628238], [10.212103, 0.00144, 7.005523], [9.177697, 1.753614, 8.814457], [10.215012, 0.002579, 10.624452], [4.086692, -0.000514, 7.006981], [9.143233, 12.323396, 8.812131], [4.080741, -0.005085, 10.60519], [7.108156, 12.315652, 7.003853], [6.131849, -0.000911, 8.810757], [7.103851, 12.315299, 10.621541], [0.981423, 12.317738, 7.002397], [-0.001553, -0.003082, 8.807161], [0.987183, 12.316976, 10.61663], [4.054228, 10.555379, 7.003293], [3.018835, 12.306153, 8.805255], [4.055499, 10.551486, 10.614487], [10.177598, 10.559063, 7.009339], [3.02856, 8.798891, 8.81072], [10.173605, 10.562139, 10.615452], [0.993418, 8.797309, 7.002686], [-0.02895, 10.555506, 8.810632], [0.990068, 8.796194, 10.621611], [4.03724, 13.161836, 16.248177], [5.459916, 10.997657, 17.739582], [5.92545, 12.621618, 16.648587], [3.56901, 11.548301, 14.254388], [3.572433, 11.538817, 17.329408], [5.925244, 12.622165, 19.721862], [7.811666, 12.081669, 16.243382], [9.230756, 9.914156, 17.7397], [9.698037, 11.538561, 16.648451], [7.345608, 10.457947, 14.247556], [7.345595, 10.456086, 17.327134], [9.698599, 11.538572, 19.721831], [11.585317, 10.99855, 16.245892], [0.754659, 8.832971, 17.740296], [1.220047, 10.456374, 16.649047], [11.121781, 9.367727, 14.250211], [11.119112, 9.373421, 17.328981], [1.219486, 10.456493, 19.723243], [3.105221, 9.913338, 16.24481], [4.527533, 7.750251, 17.738702], [4.993059, 9.374079, 16.648196], [2.64186, 8.292934, 14.24913], [2.640423, 8.291641, 17.328034], [4.993625, 9.373249, 19.721934], [6.879978, 8.832809, 16.242977], [8.298965, 6.665347, 17.739601], [8.765832, 8.290743, 16.64835], [6.412321, 7.207397, 14.247251], [6.413262, 7.208765, 17.327559], [8.7662, 8.29061, 19.721865], [10.653483, 7.751338, 16.247243], [12.073599, 5.58388, 17.740115], [0.28746, 7.208042, 16.64926], [10.186294, 6.115143, 14.25747], [10.187059, 6.12564, 17.329823], [0.287538, 7.208157, 19.722112], [2.173978, 6.664391, 16.24717], [3.595754, 4.502645, 17.740391], [4.061341, 6.125728, 16.64875], [1.716455, 5.039414, 14.261233], [1.708629, 5.043593, 17.331152], [4.061083, 6.125218, 19.722511], [5.948172, 5.583182, 16.244064], [7.368668, 3.417526, 17.740301], [7.834318, 5.042511, 16.649567], [5.486683, 3.961424, 14.251286], [5.481524, 3.960947, 17.328672], [7.834473, 5.042127, 19.722325], [9.721446, 4.50302, 16.247224], [11.140459, 2.335157, 17.740225], [11.607569, 3.959815, 16.649099], [9.248451, 2.871853, 14.254732], [9.254628, 2.876, 17.329438], [11.607285, 3.95959, 19.722453], [1.243027, 3.417187, 16.250799], [2.663238, 1.253766, 17.741171], [3.128965, 2.877142, 16.649595], [0.772467, 1.793991, 14.267663], [0.776095, 1.793922, 17.332364], [3.128945, 2.877313, 19.723179], [5.015189, 2.335041, 16.247514], [6.437309, 0.169772, 17.738994], [6.902369, 1.794335, 16.649599], [4.554035, 0.719468, 14.258839], [4.549102, 0.711773, 17.330232], [6.902543, 1.793693, 19.721787], [8.788436, 1.254912, 16.245115], [10.162839, 13.162422, 17.739272], [10.67488, 0.711158, 16.649987], [8.277254, 13.705264, 14.248998], [8.277705, 13.704076, 17.327951], [10.675163, 0.710776, 19.722456], [0.310443, 0.170109, 16.250339], [1.686094, 12.080815, 17.740777], [2.151791, 13.705113, 16.649733], [12.044166, 12.622921, 14.254725], [12.051, 12.620068, 17.329911], [2.151813, 13.704943, 19.722297]]}}, "notes_on_the_results": {"warnings": ["Whatever its alignment is said to be, the junction has next to no gap, by HSE06's or r²SCAN's edges or at the k-points of the strained stack. Electrons can then cross between the sheets, which the stack's coarse k-mesh counts badly, so the dipole, the barriers and the type of alignment are unreliable."]}, "run_times": ["r²SCAN+rVV10 relaxation of a free sheet in VASP, on 5×5 k-points (12 atoms): 1,601 s on 16 vCPUs (AMD EPYC).", "r²SCAN and HSE06 bands of a free sheet in VASP, on 6×6 k-points (12 atoms): 385 s on 60 vCPUs (Intel Xeon).", "r²SCAN bands of a free sheet with spin–orbit coupling in VASP, on 6×6 k-points (12 atoms): 180 s on 60 vCPUs (Intel Xeon).", "r²SCAN+rVV10 relaxation of a free sheet in VASP, on 10×8 k-points (6 atoms): 735 s on 16 vCPUs (AMD EPYC).", "r²SCAN and HSE06 bands of a free sheet in VASP, on 14×12 k-points (6 atoms): 1,091 s on 16 vCPUs (Intel Xeon).", "r²SCAN bands of a free sheet with spin–orbit coupling in VASP, on 28×24 k-points (6 atoms): 1,035 s on 16 vCPUs (AMD EPYC).", "r²SCAN+rVV10 search for the stack's spacing in VASP, on 2×2 k-points (126 atoms): 4,663 s on 60 vCPUs (Intel Xeon).", "r²SCAN+rVV10 relaxation of the stack in VASP, on 2×2 k-points (126 atoms): 4,578 s on 60 vCPUs (AMD EPYC).", "r²SCAN+rVV10 energy and dipole of the stack in VASP, on 2×2 k-points (126 atoms): 3,340 s on 60 vCPUs (AMD EPYC).", "r²SCAN+rVV10 energy and dipole of the stack's lower sheet in VASP, on 2×2 k-points (48 atoms): 1,030 s on 60 vCPUs (AMD EPYC).", "r²SCAN+rVV10 energy and dipole of the stack's upper sheet in VASP, on 2×2 k-points (78 atoms): 1,276 s on 60 vCPUs (AMD EPYC)."]}